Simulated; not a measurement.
{"series": "Core levels after adsorption of the hydrides of Si, P, S and Cl on bare Cu(111)", "what_changes": "the element", "about": "These values are gathered from the members' own records, and the series may have further members that aren't given here. A pair of members is compared in the methods that have both. The methods disagree on it if two put it in opposite orders, each by more than any stated margin, and it's otherwise too close to tell if one is within that margin. Signs are counted likewise. A percentage is null where the mean size is within the margin. Agreement between methods doesn't show that they're right.", "quantities": [{"quantity": "shift of the named atom's line from the free molecule's, in eV", "methods_and_checks": ["Plane-wave PAW DFT in VASP 6.6.1, as the difference of total energies with and without a core hole, corrected on a surface for the hole's periodic images. Each functional takes the same structure, which r²SCAN+rVV10 in our DFT code relaxed, mostly from a learned potential's proposal. Each element's binding energies are tied to one measured line, so the functionals' agreement on their size shows little, and it's their changes between members that test them. The runs have a frozen core, and on our test molecules r²SCAN's 2p shifts of Al, Si, P and S were on average 6 to 7% larger than all-electron PySCF's, by up to 0.6 eV, and some metals' were off by as large a share or more. A small shift whose initial- and final-state parts nearly cancel can be off by a larger one. A member with unlike atoms of an element gives the sort that its note names. Unless the quantity names an element, that atom can be of another element from one member to the next, as the one that binds comes first. Outside metals each face has its own zero, its vacuum level, so a change of binding energy between faces includes that of their potentials, and spectra wouldn't show it as it stands. Members can differ in their site and coverage, and their own records have the known errors."], "members": [{"member": "SiH4", "note": "2p3/2 of Si in SiH4, bonded to 4 H, and to 2 Cu of the surface; counted from free SiH4's Si bonded to 4 H; its sort is unchecked against measurements", "r²SCAN": -2.14, "RPBE": -2.36, "PBEsol": -2.06}, {"member": "PH3", "note": "2p3/2 of P in PH3, bonded to 3 H, and to Cu of the surface; counted from free PH3's P bonded to 3 H; its sort is unchecked against measurements", "r²SCAN": -1.17, "RPBE": -1.45, "PBEsol": -1.21}, {"member": "H2S", "note": "2p3/2 of S in H2S, bonded to 2 H, and to Cu of the surface; counted from free H2S's S bonded to 2 H", "r²SCAN": -1.32, "RPBE": -1.61, "PBEsol": -1.36}], "agreement": {"margin": 0.1, "all methods": {"on_each_member's_sign": {"agree": 3, "disagree": 0}, "on_each_pair's_order": {"agree": 3, "disagree": 0}}, "RPBE against r²SCAN": {"on_each_member's_sign": {"agree": 3, "disagree": 0}, "on_each_pair's_order": {"agree": 3, "disagree": 0}, "mean_difference": -0.263, "mean_absolute_difference_as_percent_of_the_mean_size": 17.1, "mean_absolute_difference_in_changes_between_members_as_percent_of_their_mean_size": 7.2}, "PBEsol against r²SCAN": {"on_each_member's_sign": {"agree": 3, "disagree": 0}, "on_each_pair's_order": {"agree": 3, "disagree": 0}, "mean_difference": 0.0, "mean_absolute_difference_as_percent_of_the_mean_size": 3.5, "mean_absolute_difference_in_changes_between_members_as_percent_of_their_mean_size": 12.4}}}, {"quantity": "shift from the substrate's own line, of a surface atom that the species has changed, in eV", "methods_and_checks": ["Plane-wave PAW DFT in VASP 6.6.1, as the difference of total energies with and without a core hole, corrected on a surface for the hole's periodic images. Each functional takes the same structure, which r²SCAN+rVV10 in our DFT code relaxed, mostly from a learned potential's proposal. Each element's binding energies are tied to one measured line, so the functionals' agreement on their size shows little, and it's their changes between members that test them. The runs have a frozen core, and on our test molecules r²SCAN's 2p shifts of Al, Si, P and S were on average 6 to 7% larger than all-electron PySCF's, by up to 0.6 eV, and some metals' were off by as large a share or more. A small shift whose initial- and final-state parts nearly cancel can be off by a larger one. A member with unlike atoms of an element gives the sort that its note names. Unless the quantity names an element, that atom can be of another element from one member to the next, as the one that binds comes first. Outside metals each face has its own zero, its vacuum level, so a change of binding energy between faces includes that of their potentials, and spectra wouldn't show it as it stands. Members can differ in their site and coverage, and their own records have the known errors."], "members": [{"member": "SiH4", "note": "2p3/2 of surface Cu bonded to H and 9 Cu, and to Si of the species; its sort is unchecked against measurements", "r²SCAN": 0.53, "RPBE": 0.52, "PBEsol": 0.54}, {"member": "PH3", "note": "2p3/2 of surface Cu bonded to 9 Cu, and to P of the species; its sort is unchecked against measurements", "r²SCAN": 0.37, "RPBE": 0.37, "PBEsol": 0.36}, {"member": "H2S", "note": "2p3/2 of surface Cu bonded to 9 Cu, and to S of the species", "r²SCAN": -0.02, "RPBE": -0.02, "PBEsol": -0.02}], "agreement": {"margin": 0.1, "all methods": {"on_each_member's_sign": {"agree": 2, "disagree": 0, "too_close_to_tell": 1}, "on_each_pair's_order": {"agree": 3, "disagree": 0}}, "RPBE against r²SCAN": {"on_each_member's_sign": {"agree": 2, "disagree": 0, "too_close_to_tell": 1}, "on_each_pair's_order": {"agree": 3, "disagree": 0}, "mean_difference": -0.00333, "mean_absolute_difference_as_percent_of_the_mean_size": 1.1, "mean_absolute_difference_in_changes_between_members_as_percent_of_their_mean_size": 1.8}, "PBEsol against r²SCAN": {"on_each_member's_sign": {"agree": 2, "disagree": 0, "too_close_to_tell": 1}, "on_each_pair's_order": {"agree": 3, "disagree": 0}, "mean_difference": 0.0, "mean_absolute_difference_as_percent_of_the_mean_size": 2.2, "mean_absolute_difference_in_changes_between_members_as_percent_of_their_mean_size": 3.6}}}]}